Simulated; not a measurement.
{"formula": "Sr(BF4)2", "space_group": "P-3m1", "property": "electronic permittivity and Born charges", "method": {"name": "HSE06 perturbation theory, with the ions held, on the structure from r²SCAN+rVV10", "program": "dft", "known_error": "In our tests of HSE06 on 19 crystals without moments, the electronic permittivity was typically 2% from the measured one, and at worst 35% too low."}, "notes": ["The indices and the reflectance, at normal incidence, hold well below the gap and above the vibrations, and the polarisability is by Clausius and Mossotti's relation. A single permittivity is a mean over directions, and the single index and the reflectance follow from the mean electronic permittivity. The principal indices are listed lowest first, and the birefringence is their spread.", "Tensors have x along a and y in the plane of a and b, and a Born tensor is that of the atom at its site's listed position, with a row for each direction of the field. An element's sites are numbered in the structure's order.", "The structure's stability wasn't tested in HSE06.", "The remaining notes are on the crystal's structure and ground state.", "The gap of a halide in r²SCAN+rVV10 is typically 25 to 35% too narrow, by our tests."], "caution": "The crystal's structure or ground state is in some doubt; see the notes after the results.", "structure": {"cell": {"a": 5.799, "c": 4.705}, "sites": [["Sr", "1a", 0, 0, 0], ["B", "2d", "1/3", "2/3", 0.3863], ["F", "2d", "1/3", "2/3", 0.6772], ["F", "6i", 0.2019, 0.7981, 0.2799]], "relaxed_in": "r²SCAN+rVV10", "starting_structure": "a calculated one from the Alexandria database"}, "values": {"electronic_permittivity": 1.86, "refractive_index": 1.37, "principal_refractive_indices": [1.357, 1.369, 1.369], "birefringence": 0.012, "reflectance_below_the_gap": 0.024, "electronic_polarisability_Å3_per_formula_unit": 7.32, "electronic_permittivity_tensor": [[1.88, 0, 0], [0, 1.88, 0], [0, 0, 1.84]], "born_charges_e": [{"site": "Sr", "mean": 2.53, "tensor": [[2.61, 0, 0], [0, 2.61, 0], [0, 0, 2.38]]}, {"site": "B", "mean": 2.42, "tensor": [[2.47, 0, 0], [0, 2.47, 0], [0, 0, 2.31]]}, {"site": "F1", "mean": -0.82, "tensor": [[-0.62, 0, 0], [0, -0.62, 0], [0, 0, -1.24]]}, {"site": "F2", "mean": -0.95, "tensor": [[-1.28, 0.4, -0.37], [0.4, -0.82, 0.21], [-0.33, 0.19, -0.75]]}]}, "ground_state": {"method": "r²SCAN+rVV10", "program": "dft", "energy_above_hull_meV_per_atom": 42, "magnetic_order": "none"}, "notes_on_the_results": {"notes": ["The remaining notes are on the crystal's structure and ground state.", "The crystal's relaxation moved far from the starting structure.", "The crystal lies 42 meV per atom above another structure of this formula, one built by analogy with a form of BaB₂F₈, in space group C2/m.", "Another structure of this formula, in space group Pbca, lies 38 meV per atom below the crystal."]}, "run_times": {"this_property": ["HSE06 single point (11 atoms, 3×3×3 k-mesh): 5 s on 16 vCPUs (AMD EPYC).", "HSE06 DFPT permittivity and Born charges with their ground state (11 atoms, 3×3×3 k-mesh, further k-points of its own for the field's response): 15 s on 16 vCPUs (Intel Xeon).", "Together these used 5.3 vCPU-minutes."]}}